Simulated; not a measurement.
{"formula": "Y3Zn2Al7", "space_group": "R-3m", "property": "relaxed structure and formation energy", "method": {"name": "r²SCAN", "program": "dft", "known_error": "On alloys and other crystals with few anions or none in our tests, it missed measured formation enthalpies by 0.05 eV per atom and volumes by 1.5% on average. Its competing phases and elements may have used any of our builds. Put on one zero, their energies agreed within 0.13 meV per atom in nine of ten, but about one magnetic run in fifty ended in another state."}, "notes": ["A learned potential took the relaxation's first steps, and DFT finished it. No distortion of lower symmetry was looked for, except any that an order of spins or orbitals brings, so the crystal may be unstable against one.", "The hull is built from a list of measured and predicted phases of these elements, in the same method. Most of those were relaxed by a learned potential and then loosely by DFT, which in a few left the potential's cell as it was.", "In our tests the cohesive energies of 22 transition metals missed by 0.4 eV per atom on average, and a compound carries its elements' errors in proportion.", "The states at the Fermi level are averaged over about 0.1 eV.", "A label such as Y1 counts that element's sites, in the structure's order.", "The formation energy is relative to hcp Y (ferromagnetic in r²SCAN, unlike the real metal; the moments lower that metal by about 40 meV per Y atom), hcp Zn and fcc Al.", "Our list of phases has no other structure of this formula, so none was compared."], "structure": {"cell": {"a": 5.519, "c": 25.744}, "sites": [["Y", "3a", 0, 0, 0], ["Y", "6c", 0, 0, 0.1412], ["Zn", "6c", 0, 0, 0.3351], ["Al", "3b", 0, 0, 0.5], ["Al", "18h", 0.1637, 0.8363, 0.252]], "relaxed_in": "r²SCAN", "before_relaxation": {"source": "a calculated one from the Alexandria database", "space_group": "R-3m", "cell": {"a": 5.54, "c": 25.975}, "sites": [["Y", "3a", 0, 0, 0], ["Y", "6c", 0, 0, 0.1409], ["Zn", "6c", 0, 0, 0.3352], ["Al", "3b", 0, 0, 0.5], ["Al", "18h", 0.1636, 0.8364, 0.2513]]}}, "values": {"formation_energy_eV_per_atom": -0.466, "energy_above_hull_meV_per_atom": 30, "cohesive_energy_eV_per_atom": 3.84, "band_gap_eV": 0.0, "states_at_fermi_level_per_eV_per_atom": 0.29, "unenhanced_sommerfeld_coefficient_mJ_per_K2_per_mol_of_atoms": 0.69, "density_g_per_cm3": 4.3, "volume_Å3_per_atom": 18.87, "magnetic_order": "none", "dimensions_of_bonding": 3, "is_polar": false, "nearest_neighbours_Å": {"Zn–Al": 2.61, "Al–Al": 2.71, "Y–Al": 3.16, "Y–Zn": 3.19}, "neighbours": {"Y1": "6 Zn at 3.19 Å, 12 Al at 3.46 Å and 2 Y at 3.64 Å", "Y2": "12 Al (6 at 3.16 and 6 at 3.25 Å) and 4 Y (3 at 3.45 and 1 at 3.64 Å)", "Zn": "6 Al (3 at 2.61 and 3 at 2.65 Å), 3 Y at 3.19 Å and 3 Zn at 3.19 Å", "Al1": "6 Al at 2.73 Å and 6 Y at 3.25 Å [icosahedron]", "Al2": "2 Zn at 2.61 and 2.65 Å, 5 Al (2 at 2.71, 1 at 2.73 and 2 at 2.81 Å) and 5 Y (2 at 3.16, 1 at 3.25 and 2 at 3.46 Å) [icosahedron]"}, "lowest_mixture_of_other_formulas": [{"formula": "YZn2Al2", "space_group": "I4/mmm", "share_of_atoms": 0.417, "formation_energy_eV_per_atom": -0.467, "structure_is_by_analogy": true}, {"formula": "YAl3", "space_group": "P6_3/mmc", "share_of_atoms": 0.333, "formation_energy_eV_per_atom": -0.468, "structure_is_from": "the Materials Project"}, {"formula": "YAl2", "space_group": "Fd-3m", "share_of_atoms": 0.25, "formation_energy_eV_per_atom": -0.581, "structure_is_from": "the Materials Project"}], "energy_above_that_mixture_meV_per_atom": 30}, "notes_on_the_results": {"notes": ["The relaxed crystal is itself among the listed phases, one from Alexandria.", "No lower state came from starting with parallel or opposed spins.", "Its electrons could fill whole bands, but these overlap the next by at least 1.33 eV."]}, "run_times": {"relaxation_and_ground_state": ["The learned potential PET-MAD, first guess at the structure, which DFT may not use (12 atoms): 13 s on 4 vCPUs (Intel Xeon).", "r²SCAN single point, 9 runs (12 atoms): from 6 s (196 k-points, light settings) to 20 s (196 k-points, spin-polarised, light settings) on 4 vCPUs (AMD EPYC), summing to 99 s.", "r²SCAN single point, 3 runs (24 atoms, spin-polarised, light settings): from 8 s (98 k-points) to 14 s (100 k-points) on 16 vCPUs (AMD EPYC), summing to 33 s.", "r²SCAN relaxation (12 atoms, 196 k-points, 5 steps): 9 s on 16 vCPUs (AMD EPYC).", "r²SCAN single point with band energies (12 atoms, 196 k-points, bands at 98 k-points): 8 s on 16 vCPUs (AMD EPYC).", "Together these used 21 vCPU-minutes."]}}